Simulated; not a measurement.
{"formula": "TbScGe", "space_group": "I4/mmm", "property": "shifts of the vibrations at Γ with pressure", "method": {"name": "harmonic modes at Γ, from force constants by displacements in r²SCAN, in cells with 2% less and more volume, with the shape and atoms relaxed, in the same magnetic order", "program": "Our DFT code, with our own scripts for the modes and their slopes", "known_error": "In our only test on a metal, Sb, the slope was nearly twice the measured one, while in 14 insulators without moments, half of 62 measured slopes, all under 10 cm⁻¹ per GPa, were met within 0.4."}, "notes": ["Those differ slightly, which adds to the error of any difference between the runs, and can by itself fail a check.", "A Grüneisen parameter is −d ln ν/d ln V, and a slope is that times the frequency over the bulk modulus, both at zero pressure and 0 K.", "In our tests, two codes' Grüneisen parameters differed by up to 0.15 for lines above 170 cm⁻¹, and mostly by up to 0.4 for those from 90 to 150, and none under 90 was compared. For a line near 90 cm⁻¹ that pressure softens fast, they were −5.9 and −4.4.", "In our tests on 20 non-magnetic metals in r²SCAN, 1.5 times the k-points along each axis changed the highest line's Grüneisen parameter by 3% or less in 18, and by 10 and 14% in the other two.", "The k-points can move a metal's low modes far: in our tests a denser mesh raised one by half in one metal, and made a large imaginary one real in another.", "Our tests of these vibrations against measurement had no crystal with a partly filled 4f shell in the core.", "The remaining notes are on the crystal's structure and ground state.", "Tb is calculated as trivalent, with its 4f electrons held in the core, so their moment and levels are left out. Its PAW file is pslibrary's, regenerated with an added f projector that was set by agreement with VASP.", "r²SCAN can give a metal moments that are too large, or that the real one lacks, and can choose the wrong order."], "caution": "Some of these results are doubtful; see the notes after them.", "structure": {"cell": {"a": 4.238, "c": 15.565}, "sites": [["Tb", "4e", 0, 0, 0.1776], ["Sc", "4c", 0, 0.5, 0], ["Ge", "4e", 0, 0, 0.373]], "relaxed_in": "r²SCAN", "starting_structure": "a calculated one from the Materials Project"}, "values": {"highest_mode_slope_cm-1_per_GPa": 3.0, "highest_mode_gruneisen_parameter": 0.89, "least_gruneisen_parameter_of_modes_from_50_cm-1": 0.89, "modes": [{"frequency_cm-1": 83, "symmetry": "Eg", "allowed_in": "Raman", "gruneisen_parameter": 0.9, "slope_cm-1_per_GPa": 1.0, "kinetic_energy_and_motion": "Tb 76%, Ge 24%"}, {"frequency_cm-1": 114, "symmetry": "A1g", "allowed_in": "Raman", "gruneisen_parameter": 1.3, "slope_cm-1_per_GPa": 1.9, "kinetic_energy_and_motion": "Tb 97%"}, {"frequency_cm-1": 118, "symmetry": "Eu", "allowed_in": "infrared", "gruneisen_parameter": 1.8, "slope_cm-1_per_GPa": 2.8, "kinetic_energy_and_motion": "Tb 42%, Sc 31%, Ge 27%; stretches Tb–Ge"}, {"frequency_cm-1": 134, "symmetry": "B2u", "allowed_in": "neither Raman nor infrared", "gruneisen_parameter": 0.9, "slope_cm-1_per_GPa": 1.5, "kinetic_energy_and_motion": "Sc 100%; stretches Sc–Ge"}, {"frequency_cm-1": 148, "symmetry": "Eg", "allowed_in": "Raman", "gruneisen_parameter": 2.1, "slope_cm-1_per_GPa": 4.1, "kinetic_energy_and_motion": "Ge 76%, Tb 24%; stretches Tb–Ge"}, {"frequency_cm-1": 148, "symmetry": "A2u", "allowed_in": "infrared", "gruneisen_parameter": 1.6, "slope_cm-1_per_GPa": 3.1, "kinetic_energy_and_motion": "Ge 49%, Tb 41%; stretches Tb–Ge"}, {"frequency_cm-1": 167, "symmetry": "A1g", "allowed_in": "Raman", "gruneisen_parameter": 1.8, "slope_cm-1_per_GPa": 3.9, "kinetic_energy_and_motion": "Ge 97%; stretches Tb–Ge and Sc–Ge"}, {"frequency_cm-1": 174, "symmetry": "Eu", "allowed_in": "infrared", "gruneisen_parameter": 1.24, "slope_cm-1_per_GPa": 2.8, "kinetic_energy_and_motion": "Sc 53%, Ge 46%; stretches Sc–Ge and Tb–Ge"}, {"frequency_cm-1": 207, "symmetry": "A2u", "allowed_in": "infrared", "gruneisen_parameter": 1.55, "slope_cm-1_per_GPa": 4.2, "kinetic_energy_and_motion": "Sc 74%, Ge 25%; stretches Sc–Ge"}, {"frequency_cm-1": 256, "symmetry": "Eu", "allowed_in": "infrared", "gruneisen_parameter": 0.89, "slope_cm-1_per_GPa": 3.0, "kinetic_energy_and_motion": "Sc 100%; stretches Sc–Ge"}], "bulk_modulus_GPa": 76, "percent_change_of_axes_for_1_percent_of_volume": {"a": 0.37, "c": 0.26}}, "ground_state": {"method": "r²SCAN", "program": "our DFT code", "energy_above_hull_meV_per_atom": 0, "magnetic_order_without_4f_moments": "ferromagnetic"}, "notes_on_the_results": {"notes": ["If it's really a metal, free electrons largely hide the infrared lines.", "A separate calculation of its harmonic spectrum, by frozen waves, found no imaginary mode at its own wavevectors."]}, "run_times": {"this_property": ["Our DFT code, r²SCAN relaxation in a fixed cell, 4 runs (6 atoms, 800 k-points, spin-polarised): from 15 s (2 steps) to 21 s (4 steps) on 16 vCPUs (AMD EPYC), summing to 69 s.", "Our DFT code, r²SCAN relaxation in a fixed cell (6 atoms, 800 k-points, spin-polarised, 3 steps): 59 s on 16 vCPUs (AMD EPYC).", "Our DFT code, r²SCAN finite-difference Γ-point phonons with their ground state, 3 runs (6 atoms, 800 k-points, spin-polarised): 81 s to 4.1 min each on 16 vCPUs, summing to 7.0 min.", "Together these used 2.4 vCPU-hours."]}}